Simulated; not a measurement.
{"fragment": "H2", "formula": "H2", "covered_by": "H*, 8 in the cell, or 5.1 a nm²", "face": "PtSi(011)", "about": "Part of a network of reactions for the thermal atomic layer deposition of PtSi on itself. The slab was cut from the crystal at rev-vdW-DF2's lattice (a = 5.657, b = 3.626, c = 5.967 Å), and is 8.2 Å thick, with its lowest 50% of atoms held and Si outermost. In rev-vdW-DF2 it had the lowest surface energy of 37 endings of 9 low-index faces that aren't polar, each in its smallest cell, at chemical potentials midway between those of the film's equilibria with its two neighbouring solids. In rev-vdW-DF2's tests of this slab with Cl, CO and an adatom, a finer k-mesh than the energies' moved an energy of adsorption by up to 0.02 eV (1.4%), and more held layers by 0.11 eV (9.7%), where the percentages are of those energies' mean size.", "method": "Plane-wave PAW DFT in our DFT code. rev-vdW-DF2 made the structures and vibrations, from starts that learned potentials proposed, and r²SCAN+rVV10, optB88-vdW and RPBE are single points on those structures. optB88-vdW is close kin to rev-vdW-DF2, so their agreement shows little. RPBE has no dispersion, so it binds large fragments too weakly, to the slab and to each other. A star marks what is adsorbed. Energies are electronic, with no zero-point energy unless they say so. PET-MAD ran with D3 dispersion. The slab is Pt48Si48, with its lowest 48 atoms held, in a cell of 1.58 nm² by 25 Å, with a dipole correction. Its k-mesh is 2×2 shifted for structures and 2×2 shifted for energies, which are extrapolated from a Gaussian smearing of 0.2 eV. Each energy had a search for lower electronic states. rev-vdW-DF2's also tested for a magnet, and the other methods have spin only where it found one. In a bond or a structure the slab's atoms are marked (s) and the layer's (l), and z is from the slab's highest atom under the layer alone. Atoms count as bonded within 1.22 times the sum of their covalent radii plus 0.1 Å, and hollows of different stacking aren't told apart. Wavenumbers are with the slab held still, so by the reduced mass the stretch of a bond to one of its atoms is too low, by up to about half where that atom is much the lighter. The layer is held still too, so the stretch of a heavy atom's bond to one of its light atoms can be several times too low. The layer's copies are spectators, and whatever the equation names is added to them. Every structure has that same count, which stay whole on the slab but are arranged anew, and its energy is taken against the layer alone, as its own search arranged it, which needn't be the lowest way. What is added can squeeze the spectators into the rest of a small cell, which can cost more than on a wide face at this coverage. Only a metal atom that is added, bare or in a complex, may bond to spectators, and not if one of its ligands is their like. Any other bond to one counts as another species, and so as another step. Whether such a layer would form, or last at a process's temperature, isn't tested here.", "the_layer_alone_in_rev-vdW-DF2": {"copies_by_their_bonds": {"H to 1 Si": 8}}, "known_errors": ["Against 9 binding energies of H, O and small molecules on Ru, Rh and Ir, derived from measurements, the mean absolute error was 0.33 eV (29% of the mean size) in rev-vdW-DF2, 0.49 (43%) in r²SCAN+rVV10, 0.33 (29%) in optB88-vdW and 0.29 (25%) in RPBE. In rev-vdW-DF2, all of them were too strong. RPBE's error is mostly that of NH₃ and two alkanes, which it binds too weakly or not at all. In rev-vdW-DF2, 7 differences between them of over 0.2 eV (0.61 on average) were 25% off, and 100% had the right sign. So rev-vdW-DF2 missed our pass mark (0.2 eV and 25%, with differences under 50% off and 85% right in sign). Trends between faces are barely tested. No measured case had a halogen, a precursor or a large ligand, or was on Mo or a compound.", "That check is of clean faces. Among spectators only two values were checked, water's binding among O on Ru and CO's barrier to burning among O on Rh (with 0.44 of a layer, against the measured 0.5), and the mean absolute error was 0.18 eV (20% of the mean size) in rev-vdW-DF2, 0.33 (37%) in r²SCAN+rVV10, 0.18 (21%) in optB88-vdW and 0.27 (30%) in RPBE. These are too few for a pass.", "A lower arrangement may exist. A fragment that is no step's reactant has seldom had such a start.", "Of 161 random states and tops on covered faces, a search twice as long from another seed found one lower by over 0.1 eV for 29 (18%), by 1.12 eV at most, and only a higher one for 25. It found one for 1 of the 2 that had none.", "In 14 random cases with no spin in the narrower cells, VASP's r²SCAN+rVV10 gave the saddles' heights over their two ends within 0.008 eV of this program's on average (1.0% of their mean size), and 0.04 eV at worst."], "search": "The learned potential PET-MAD relaxed 56 starts, and then 32 changes to the lowest. The starts brought the free molecule down onto the layer or into a hole in it, or took its poses from the clean face, so a lower form may lie behind a barrier. Some were set aside, as it left the surface (30 starts). Another learned potential relaxed the lowest again. DFT relaxed 5 of the proposed structures.", "reaction": "H2(g) → H2*", "its_energy_eV": {"covered": {"rev-vdW-DF2": -0.06, "r²SCAN+rVV10": -0.06, "optB88-vdW": -0.08, "RPBE": 0.02, "range": "0.10 eV, of values near zero (0.02 eV without RPBE)", "signs": "too near zero to tell"}, "clean": {"rev-vdW-DF2": -0.05, "r²SCAN+rVV10": -0.05, "optB88-vdW": -0.07, "RPBE": 0.01}}, "rise_from_the_clean_face_eV": {"rev-vdW-DF2": -0.01, "r²SCAN+rVV10": -0.01, "optB88-vdW": 0.0, "RPBE": 0.01, "range": "0.02 eV, of values near zero (0.01 eV without RPBE)", "signs": "too near zero to tell"}, "in_rev-vdW-DF2": {"bonded": "it lies clear of the slab", "bonded_on_the_clean_face": "no bond to the slab", "bonds_to_the_slab_Å": "none, and the nearest contact is 3.52 Å", "own_bonds_Å": {"H1–H2": 0.75}, "bader_charge_e": -0.01, "bader_charges_e": {"H1": -0.0, "H2": -0.01}, "work_function_eV": {"the_layer_alone": 4.92, "with_it": 4.91}, "wavenumbers_cm-1": "62 87 133 167 181 4266", "to_the_nearest_spectators_Å": ["H1–H(l) 2.99", "H1–H(l) 3.02", "H1–H(l) 3.28"], "structure_Å": "H1 0.00 0.00 2.32; H2 0.05 0.01 3.07; H(l) -1.71 2.30 1.46; H(l) 0.05 -2.90 1.46; H(l) 3.10 -0.67 1.46"}, "doubts": ["Some of these results are doubtful; see the notes after them."], "notes_on_the_results": {"doubts": ["In rev-vdW-DF2 1 of 5 starts of H2* on the clean face didn't stay as they were. The lowest of those left the surface or changed its bonds, 0.01 eV above the given state."]}, "run_times": ["a search for a fragment's layers with the learned potential PET-MAD (133 atoms): 5,691 s on 16 vCPUs (AMD EPYC).", "anneals by molecular dynamics, and relaxations with a learned potential, and not DFT (104 atoms): 139 s on one shared H100.", "relaxations with a learned potential, and not DFT, 2 runs (104 to 106 atoms): 1 s each on one shared H100.", "rev-vdW-DF2 relaxation of a slab in our DFT code, 7 runs (104 to 106 atoms): 96 to 771 s each on 16 vCPUs (AMD EPYC, Intel Xeon).", "rev-vdW-DF2 single point on a slab in our DFT code, with a search for lower electronic states, 4 runs (104 to 106 atoms): 36 to 633 s each on 16 vCPUs (AMD EPYC, Intel Xeon).", "a search for a fragment's poses with the learned potential PET-MAD (98 atoms): 103 s on 16 vCPUs (AMD EPYC).", "a search for a fragment's poses among spectators with the learned potential PET-MAD (106 atoms): 315 s on 16 vCPUs (Intel Xeon).", "r²SCAN+rVV10 single point on a slab in our DFT code, with a search for lower electronic states, 2 runs (104 to 106 atoms): 159 to 168 s each on 16 vCPUs (AMD EPYC).", "optB88-vdW single point on a slab in our DFT code, with a search for lower electronic states, 2 runs (104 to 106 atoms): 33 to 81 s each on 16 vCPUs (AMD EPYC, Intel Xeon).", "RPBE single point on a slab in our DFT code, with a search for lower electronic states, 2 runs (104 to 106 atoms): 39 to 73 s each on 16 vCPUs (Intel Xeon).", "rev-vdW-DF2 force constants of an adsorbate by finite differences in our DFT code (106 atoms): 254 s on 16 vCPUs (AMD EPYC)."]}